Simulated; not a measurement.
{"formula": "La2PtIn8", "space_group": "P4/mmm", "property": "plasma frequency and Fermi velocity", "method": {"name": "r²SCAN", "program": "The DFT code and BoltzTraP2 26.3.1", "known_error": "In our tests on 28 metals, its plasma frequencies missed the measured ones by 13% in the median and were mostly too high, most of all in the magnets Fe and FeSn, at 1.7 and 2.6 times the measured."}, "notes": ["BoltzTraP2 interpolated the bands from 1245 irreducible k-points. The sums over the Fermi surface are at 300 K, without spin–orbit coupling. The plasma frequency is Drude's, unscreened. All electrons are taken to have one mean free path λ, which isn't calculated. Correlations that make electrons heavier are left out."], "values": {"plasma_frequency_eV": 4.29, "rms_fermi_velocity_1e5_m_per_s": 6.81, "resistivity_times_mean_free_path_1e-16_ohm_m2": 19.6, "lowest_plasma_frequency_eV": 3.06, "highest_plasma_frequency_eV": 4.78, "resistivity_times_mean_free_path_along_best_axis_1e-16_ohm_m2": 16.2, "resistivity_times_mean_free_path_along_worst_axis_1e-16_ohm_m2": 33.9}, "structure": {"cell": {"a": 4.761, "c": 12.362}, "sites": [["La", "2g", 0, 0, 0.3068], ["Pt", "1a", 0, 0, 0], ["In", "2e", 0, 0.5, 0.5], ["In", "2h", 0.5, 0.5, 0.3048], ["In", "4i", 0, 0.5, 0.121]], "relaxed_in": "r²SCAN", "starting_structure": "a calculated one from the Alexandria database"}, "ground_state": {"method": "r²SCAN", "program": "dft", "energy_above_hull_meV_per_atom": 1, "magnetic_order": "none"}, "notes_on_the_results": {"notes": ["The plasma frequency is 4.78 eV in the ab plane and 3.06 along c, with a root mean square of 4.29. On their own k-mesh, these sums have 0.39 states per eV and atom at the Fermi level.", "The resistivity times λ is 16.2 × 10⁻¹⁶ Ω m² in the ab plane and 33.9 along c, with a harmonic mean of 19.6."]}, "run_times": {"this_property": ["r²SCAN single point with band energies (11 atoms, 192 k-points, bands at 40 k-points): 27 s on 4 vCPUs (AMD EPYC).", "r²SCAN single point with band energies, 8 runs (11 atoms, 192 k-points): from 11 s (bands at 192 k-points) to 43 s (bands at 1,245 k-points) on 16 vCPUs (AMD EPYC), summing to 3.0 min.", "BoltzTraP2, band interpolation and Boltzmann transport, 5 runs (11 atoms, 6 bands): from 5 s (84 irreducible k-points) to 19 s (1,245 irreducible k-points) on 4 vCPUs (Intel Xeon), summing to 44 s.", "Together these used 52 vCPU-minutes."]}}